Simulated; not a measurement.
{"formula": "Sc2PtZn", "space_group": "P4/mmm", "property": "orbital make-up of the electronic states", "method": {"name": "r²SCAN, with Löwdin's projections of the states", "program": "our DFT code", "known_error": "In our tests on 61 crystals, our DFT code and VASP agreed within 0.05 eV on a centre and 1 point on a share nine times in ten, but another choice of orbitals often changes a share by 10 to 60% of itself, and typically moves a centre by 0.1 eV, or by 0.3 for an early metal's d and 0.7 for a metal's p."}, "notes": ["Our DFT code projects the states on free atoms' orbitals, made orthogonal by Löwdin's method, and our own script averages over energy, so counts and shares are approximate.", "A shell's centre is the mean energy of the middle 80% of its filled states, over all its element's atoms, and its marks are the means around their 10% and 90% points. Its count includes its share of the bonds, so a formally empty shell has one too.", "In our tests against measurement (in arXiv:1505.05245 and arXiv:2007.11150), r²SCAN put the d states of Zn and Cd 1.6 to 3.2 eV too high.", "Energies are from the Fermi level, and states are counted down to −12 eV, or −17 for Sc 3d and Zn 3d. A shell may have gaps between its marks, so its centre is a mean and needn't be a level. Weight in a distant band can pull a mark far out, and the centre too.", "Densities of states are of both spins, and are converged to about 5%, except beside narrow peaks and in dips. Those at the Fermi level are averaged over about 0.1 eV, so beside a steep edge they take in its tail.", "The rest of the states lies in shells that aren't named, such as most elements' outer s, or in no orbital, as between the atoms. Most metals' empty p shells aren't projected on, so their neighbours' counts and shares take in part of that weight.", "The d shell of Sc is wide enough to take in part of the neighbours' states, so its weight in the filled states and at the Fermi level can be too high.", "These states are calculated without spin–orbit coupling, which would split Pt 5d."], "values": {"filled_shells": {"Sc 3d": {"electrons_per_atom": 2.0, "centre_eV": -2.24, "lower_mark_eV": -5.0, "upper_mark_eV": -0.3}, "Pt 5d": {"electrons_per_atom": 9.0, "centre_eV": -3.82, "lower_mark_eV": -4.8, "upper_mark_eV": -2.4}, "Zn 3d": {"electrons_per_atom": 9.9, "centre_eV": -7.27, "lower_mark_eV": -7.4, "upper_mark_eV": -7.1}}, "states_at_the_fermi_level_per_eV_per_atom": 0.54, "mean_states_per_eV_per_atom_in_ranges_from_the_fermi_level": {"−1.5 to 0 eV": 0.59, "−0.3 to 0 eV": 0.56, "0 to 0.3 eV": 0.56, "0 to 1.5 eV": 0.9}, "shares_at_the_fermi_level_percent": {"Sc 3d": 62, "Pt 5d": 10, "Zn 3d": 1, "the rest": 28}, "states_at_the_fermi_level_per_eV_per_atom_of_its_element": {"Sc 3d": 0.67, "Pt 5d": 0.2, "Zn 3d": 0.015}}, "structure": {"cell": {"a": 3.32, "c": 6.545}, "sites": [["Sc", "2g", 0, 0, 0.2435], ["Pt", "1c", 0.5, 0.5, 0], ["Zn", "1d", 0.5, 0.5, 0.5]], "relaxed_in": "r²SCAN", "starting_structure": "a calculated one from the Open Quantum Materials Database"}, "ground_state": {"method": "r²SCAN", "program": "our DFT code", "energy_above_hull_meV_per_atom": 8, "magnetic_order": "none"}, "notes_on_the_results": {"notes": ["Within 1.5 eV of the Fermi level the density of states, per eV and atom and averaged over about 0.1 eV, is highest (1.52) at +1.35 eV. Within 1.5 eV of the Fermi level it is lowest (0.50) at −1.00 eV.", "The remaining notes are on the crystal's structure and ground state.", "The crystal lies 8 meV per atom above another structure of this formula, one from the Materials Project in space group Fm-3m."]}, "run_times": {"this_property": ["Our DFT code, r²SCAN single point with density of states (4 atoms, 726 k-points, 4,000-point k-mesh for the density of states): 39 s on 4 vCPUs (Intel Xeon)."]}}